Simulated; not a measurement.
{"film": "amorphous In–Ga–Zn oxide (In:Ga:Zn = 3:1:2)", "defect": "one added H", "method": "Plane-wave PAW DFT in VASP 6.6.1, with the potentials In_d, Ga_d_GW, Zn, O and H, at 450 eV, in a periodic amorphous cell of about 72 metal atoms, made self-consistent at the one k-point (¼, ¼, ¼). Each run begins with a rough one in PBEsol, which in a charged cell gives a BRMIX warning, as it starts from neutral atoms. Every run is a single point at a structure that r²SCAN relaxed in our DFT code, in a cell that a learned potential had quenched. A defect's structure is a minimum from a search about one site. It needn't be the lowest there, nor its charge the stable one. The cell has one defect for about 100 O, and a uniform background cancels any charge. Its O are matched to the perfect film's by the least movement, which also names any vacant site, and a distance from the defect is from the nearest of that site and its H. r²SCAN and LAK are meta-GGAs, and HSE06 is a screened hybrid. A quadrupole coupling, as NMR sees it, is C_Q = eQV_zz/h, where V_zz is the largest principal value in size of the electric field gradient at the nucleus, with the atoms at rest and no spin. η is that tensor's asymmetry, from 0 to 1, and near 1 the sign of C_Q means little. Q is 2.85783 for ²H, −25.58 for ¹⁷O, 772 for ¹¹⁵In, 107 for ⁷¹Ga and 122 for ⁶⁷Zn, in mb (Pyykkö, Mol. Phys. 116, 1328, 2018), the last good to 8%. The cores are frozen, so their polarisation is left out. The atoms described are any H, any hydroxyl's O, the nearest metal to any H on metal and, where electrons are trapped, the nearby metal or pair of metals whose spheres gain most s electrons in r²SCAN. Beside an H, those must also match the metals that hold the electrons in our DFT code. If that leaves no O or no metal, the most changed one is added, which is that within 4 Å whose 1s level the defect moves most, up or down. In, Ga and Zn count as bonded to O within 2.65, 2.35 and 2.5 Å, and to H within 2.45, 2.2 and 2.25, and H to O within 1.3.", "film's_making": "The film is modelled by 7 cubic, periodic and stoichiometric cells of 168 atoms, with no surface and no hydrogen of their own. A learned potential cooled each from a melt, at 10 K/ps from 1,900 to 700 K, at no pressure. 1 more of this film's cells was dropped for beginning to crystallise. r²SCAN relaxed the cells to zero pressure, though a cube keeps a shear stress of about 1 GPa, and aged them: it put a vacancy (neutral, and +2) or a proton at each O, or a hydride beside each metal atom, relaxed, undid that and relaxed again, and kept any form that was over 0.04 eV lower with no O–O or metal–metal bond. A wider search can still find lower ones. A sputtered or ALD film isn't made so, and its structure may differ.", "known_errors": "Against PySCF's r²SCAN with all electrons in 11 small molecules, the gradients at In, Ga and Zn were on average 10 to 12% too small with the usual potentials, and 2 to 4% with semicore ones, which free the next s and p shells. With either they were about 4% too small at O, and 3% too large at H. In four cells of amorphous InGaZnO₄, semicore potentials raised In's by 10%, Ga's by 9% and Zn's by 4%. No value here is corrected for that. In five defects' cells with the usual potentials, a cutoff of 600 eV or four k-points moved an element's in r²SCAN by under 1% on average. No larger cell was tried, and no second code has repeated a film.", "lab_check": "Against seven measured couplings of Zn, Ga and O in crystalline oxides and hydroxides, r²SCAN's median miss was 20%, which misses our bar of 15%, LAK's 20% and HSE06's 18%. r²SCAN's were 20 to 26% too small at three Ga, 43% at the one Zn, and up to 17% too large at three O. With semicore potentials, which we tried afterwards, its median miss was 18%. We found none at In or H, or in a film.", "series": "Quadrupole couplings: added H atoms in amorphous In–Ga–Zn oxide (In:Ga:Zn = 3:1:2)", "cell": {"name": "cell 3, site 135", "atoms_with_no_defect": "In36 Ga12 Zn24 O96", "side_Å": 13.04, "film's_density_g/cm³": 6.19}, "charge": "+1", "hydrogen_is": "a hydroxyl", "atoms_within_4_Å_of_the_defect_or_described_below,_by_their_numbers_in_this_cell,_xyz_in_Å": "H 168: 0.00 0.00 0.00; O 143: -0.80 0.57 -0.07; O 135: 1.69 -0.11 -0.60; Zn 65: -1.12 0.56 2.05; In 12: 0.46 0.87 -2.29; In 10: -2.56 -0.58 -0.49; O 72: -1.45 -2.44 -0.50; O 131: 0.70 0.44 2.84; Ga 45: 2.34 -1.78 -0.37; In 14: 2.49 1.60 0.32; O 79: -0.07 -1.03 -2.91; O 91: -2.35 -0.92 1.81; Ga 40: -0.27 -2.54 -1.85; O 124: 1.50 2.45 -1.42; O 102: 2.17 -2.29 1.39; O 148: -1.48 1.59 -2.79; Zn 70: 2.22 -0.89 2.71; O 136: 1.57 -2.95 -1.59; O 128: -1.79 2.44 2.18; O 137: 1.67 3.16 1.47; O 83: -3.69 1.26 -0.34", "nuclei": [{"nucleus": "²H of atom 168", "is": "a hydroxyl's H", "neighbours_(and_how_many_O_each_metal_has)": "nearest O at 0.979 and 1.80 Å; its O has Zn at 2.14 Å (5 O), In at 2.15 Å (6 O), In at 2.57 Å (6 O)", "C_Q_MHz": {"r²SCAN": 0.251, "LAK": 0.25, "HSE06": 0.253}, "η": {"r²SCAN": 0.04, "LAK": 0.04, "HSE06": 0.04}}, {"nucleus": "¹⁷O of atom 143", "is": "a hydroxyl's O", "neighbours_(and_how_many_O_each_metal_has)": "Zn at 2.14 Å (5 O), In at 2.15 Å (6 O), In at 2.57 Å (6 O); H at 0.979 Å", "from_the_defect_Å": 0.98, "in_the_perfect_film": "Zn at 1.97 Å (4 O), In at 2.10 Å (6 O), In at 2.25 Å (6 O), In at 2.60 Å (6 O)", "moved_from_there_Å": 0.37, "in_the_perfect_film_in_r²SCAN": {"C_Q_MHz": 3.04, "η": 0.21}, "C_Q_MHz": {"r²SCAN": -5.13, "LAK": -5.42, "HSE06": -5.19}, "η": {"r²SCAN": 0.31, "LAK": 0.29, "HSE06": 0.3}}, {"nucleus": "¹¹⁵In of atom 12", "is": "the most changed metal within 4 Å", "neighbours": "O at 2.07, 2.08, 2.13, 2.20, 2.30 and 2.57 Å; nearest metal Ga at 3.34 Å", "from_the_defect_Å": 2.49, "in_the_perfect_film": "O at 2.10, 2.11, 2.14, 2.24, 2.25 and 2.43 Å; nearest metal Ga at 3.32 Å", "moved_from_there_Å": 0.34, "in_the_perfect_film_in_r²SCAN": {"C_Q_MHz": 208, "η": 0.95}, "C_Q_MHz": {"r²SCAN": -282, "LAK": -282, "HSE06": -298}, "η": {"r²SCAN": 0.85, "LAK": 0.84, "HSE06": 0.84}}], "other_atoms_within_4_Å": {"columns": "the atom (and its neighbours), its distance from the defect in Å, C_Q in MHz in the perfect film in r²SCAN, the same here in r²SCAN, LAK and HSE06, and η here in r²SCAN", "rows": ["O 135 (In2Ga) 1.80 4.94 3.92 3.50 4.20 0.69", "Zn 65 (5 O, was 4 O) 2.40 16.3 -15.6 -16.0 -16.3 0.94", "In 10 (6 O) 2.68 -240 213 209 221 0.30", "O 72 (In2Ga) 2.89 5.23 5.28 4.89 5.52 0.91", "O 131 (GaZn3) 2.95 0.74 -0.59 -0.58 -0.62 0.89", "Ga 45 (4 O) 2.97 -10.9 -8.7 -8.6 -8.8 0.68", "In 14 (5 O) 2.98 -228 -187 -186 -198 0.40", "O 79 (In2Ga) 3.08 5.05 5.12 4.68 5.37 0.39", "O 91 (In2Zn) 3.11 -4.73 4.66 4.25 4.93 0.88", "Ga 40 (4 O) 3.16 -16.2 -16.0 -16.1 -16.8 0.42", "O 124 (In3Zn) 3.21 2.50 2.98 2.72 3.18 0.85", "O 102 (InGaZn) 3.45 5.18 5.18 4.72 5.38 0.20", "O 148 (InGaZn) 3.53 4.90 4.71 4.38 4.90 0.41", "Zn 70 (4 O) 3.62 21.0 21.8 22.1 22.2 0.65", "O 136 (Ga3) 3.70 6.15 6.14 5.72 6.33 0.20", "O 128 (In3Zn) 3.72 2.24 -2.63 -2.54 2.68 0.96", "O 137 (InZn3) 3.86 -2.54 2.56 -2.44 2.70 0.97", "O 83 (In3Zn) 3.92 -2.10 -2.59 -2.40 -2.79 0.42"]}, "run_times": ["r²SCAN ground state, with core levels and field gradients, in VASP, 2 runs (168 to 169 atoms): 530 to 1,027 s each on 16 vCPUs (AMD EPYC, Intel Xeon).", "LAK ground state, with core levels and field gradients, in VASP (169 atoms): 1,092 s on 16 vCPUs (AMD EPYC).", "HSE06 ground state, with core levels and field gradients, in VASP (169 atoms): 3,967 s on 16 vCPUs (Intel Xeon)."]}